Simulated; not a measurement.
{"formula": "CaScS2F", "space_group": "P4/nmm", "property": "electronic permittivity and Born charges", "method": {"name": "HSE06 perturbation theory, with the ions held, on the structure from r²SCAN", "program": "dft", "known_error": "In our tests of HSE06 on 19 crystals without moments, the electronic permittivity was typically 2% from the measured one, and at worst 35% too low."}, "notes": ["The structure's stability wasn't tested in HSE06."], "caution": "Some of these results are doubtful; see the notes after them.", "structure": {"origin_choice": 2, "cell": {"a": 3.747, "c": 13.193}, "sites": [["Ca", "2c", 0.25, 0.25, 0.1031], ["Sc", "2c", 0.25, 0.25, 0.6191], ["S", "2c", 0.25, 0.25, 0.4098], ["S", "2c", 0.25, 0.25, 0.7957], ["F", "2a", 0.75, 0.25, 0]], "relaxed_in": "r²SCAN", "starting_structure": "a calculated one from the Alexandria database"}, "values": {"electronic_permittivity": null, "refractive_index": null, "principal_refractive_indices": null, "birefringence": null, "reflectance_below_the_gap": null, "electronic_polarisability_Å3_per_formula_unit": null, "electronic_permittivity_tensor": null, "born_charges_e": null}, "ground_state": {"method": "r²SCAN", "program": "dft", "energy_above_hull_meV_per_atom": 70, "magnetic_order": "none"}, "notes_on_the_results": {"notes": ["The numbers that follow are only as calculated, and are too unsure to count as results. The response to a field didn't converge with the k-points of our usual mesh, and no finer one was run.", "Electronic permittivity ε∞, with the ions held: 4.98 in the plane of a and b and 4.62 along c, with a mean of 4.86. Well below the gap and above the vibrations, the mean gives a refractive index of 2.205, and the birefringence is 0.082, with the lower index for a field along c.", "Born charges in e, as means over directions: Ca +2.88 (principal values +2.51, +2.51 and +3.62), Sc +3.33 (principal values +2.80, +3.59 and +3.59), S1 −2.47 (principal values −3.10, −3.10 and −1.20), S2 −2.06 (principal values −2.67, −1.76 and −1.76), F −1.68 (principal values −2.55, −1.24 and −1.24).", "Where the gap without exact exchange is narrow or closed, as it is here, HSE06's electronic permittivity can be far off.", "The remaining notes are on the crystal's structure and ground state.", "In r²SCAN, a gap as narrow as this crystal's is often half the real one, or less."]}, "run_times": {"this_property": ["HSE06 single point (10 atoms, 50 k-points): 8 s on 16 vCPUs (AMD EPYC).", "HSE06 DFPT permittivity and Born charges with their ground state (10 atoms, 50 k-points): 7.9 min on 16 vCPUs (Intel Xeon).", "Together these used 2.1 vCPU-hours."]}}